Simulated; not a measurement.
{"formula": "LiAlSiO4·H2O", "space_group": "Pna2_1", "property": "infrared spectrum", "method": {"name": "r²SCAN, from the harmonic vibrations at Γ and the Born charges", "program": "dft", "known_error": "In our tests of r²SCAN on 200 measured infrared and Raman lines of 41 crystals, half of the frequencies were within 1.6% and nine in ten within 7%, soft ones worst, but no intensity was compared with a measurement."}, "notes": ["By symmetry, the optical modes are 30A2, seen in Raman spectra alone; and 29A1 + 29B1 + 29B2, seen in both Raman and infrared spectra.", "Only a few kinds of bond are examined in naming a mode's motion, so it may also stretch others.", "The lines are at their harmonic, transverse frequencies. Stability away from Γ wasn't calculated. Intensities are areas, averaged over directions and for a mole of the formula as it's written. A relative one has the largest as 100, and is null where symmetry forbids the line. Brackets give the direction of the field that is absorbed. Only the main shares of the kinetic energy are given.", "Harmonic stretches of bonds to H lie several per cent above the real ones.", "The remaining notes are on the crystal's structure and ground state.", "The gap in r²SCAN is typically 20 to 30% too narrow, by our tests."], "caution": "Some of these results are doubtful; see the notes after them.", "structure": {"cell": {"a": 10.466, "b": 8.123, "c": 4.961}, "sites": [["Li", "4a", 0.1908, 0.1859, 0], ["Al", "4a", 0.1548, 0.5853, 0.0062], ["H", "4a", 0.0188, 0.9529, 0.6235], ["H", "4a", 0.0254, 0.8307, 0.3738], ["Si", "4a", 0.1441, 0.3752, 0.5073], ["O", "4a", 0.0234, 0.0816, -0.0418], ["O", "4a", 0.0041, 0.6662, 0.0691], ["O", "4a", 0.1725, 0.399, 0.1866], ["O", "4a", 0.1839, 0.5449, 0.6639], ["O", "4a", 0.2306, 0.2247, 0.6223]], "relaxed_in": "r²SCAN", "starting_structure": "a calculated one from the Materials Project"}, "values": {"infrared_active_lines": 87, "strongest_line_cm-1": 931, "its_intensity_km_per_mol": 751, "total_intensity_km_per_mol": 6444, "highest_polar_longitudinal_frequency_cm-1": 3691, "lines": [{"frequency_cm-1": 53, "symmetry": "A1 (∥ c)", "relative_intensity": 0, "raman_active": true, "kinetic_energy": "O 64%, Si 16%"}, {"frequency_cm-1": 78, "symmetry": "A2", "relative_intensity": null, "raman_active": true, "kinetic_energy": "O 78%, H 21%", "motion": "shifts H₂O groups"}, {"frequency_cm-1": 84, "symmetry": "A1 (∥ c)", "relative_intensity": 2, "raman_active": true, "kinetic_energy": "O 72%, H 19%", "motion": "shifts H₂O groups"}, {"frequency_cm-1": 86, "symmetry": "B2 (∥ b)", "relative_intensity": 0, "raman_active": true, "kinetic_energy": "O 69%"}, {"frequency_cm-1": 104, "symmetry": "B1 (∥ a)", "relative_intensity": 0, "raman_active": true, "kinetic_energy": "O 81%, H 15%", "motion": "shifts H₂O groups"}, {"frequency_cm-1": 108, "symmetry": "B2 (∥ b)", "relative_intensity": 0, "raman_active": true, "kinetic_energy": "O 67%, Al 15%"}, {"frequency_cm-1": 119, "symmetry": "B1 (∥ a)", "relative_intensity": 0, "raman_active": true, "kinetic_energy": "O 81%"}, {"frequency_cm-1": 124, "symmetry": "B2 (∥ b)", "relative_intensity": 1, "raman_active": true, "kinetic_energy": "O 81%", "motion": "shifts H₂O groups"}, {"frequency_cm-1": 129, "symmetry": "A2", "relative_intensity": null, "raman_active": true, "kinetic_energy": "O 86%"}, {"frequency_cm-1": 133, "symmetry": "A1 (∥ c)", "relative_intensity": 0, "raman_active": true, "kinetic_energy": "O 78%"}, {"frequency_cm-1": 146, "symmetry": "A2", "relative_intensity": null, "raman_active": true, "kinetic_energy": "O 61%, Si 18%, Al 17%"}, {"frequency_cm-1": 155, "symmetry": "B1 (∥ a)", "relative_intensity": 0, "raman_active": true, "kinetic_energy": "O 79%"}, {"frequency_cm-1": 161, "symmetry": "A2", "relative_intensity": null, "raman_active": true, "kinetic_energy": "O 72%", "motion": "shifts H₂O groups"}, {"frequency_cm-1": 163, "symmetry": "B1 (∥ a)", "relative_intensity": 0, "raman_active": true, "kinetic_energy": "O 77%"}, {"frequency_cm-1": 170, "symmetry": "B2 (∥ b)", "relative_intensity": 1, "raman_active": true, "kinetic_energy": "O 77%"}, {"frequency_cm-1": 172, "symmetry": "A1 (∥ c)", "relative_intensity": 6, "raman_active": true, "kinetic_energy": "O 72%, H 21%", "motion": "shifts H₂O groups"}, {"frequency_cm-1": 179, "symmetry": "A2", "relative_intensity": null, "raman_active": true, "kinetic_energy": "O 73%, H 21%", "motion": "shifts H₂O groups"}, {"frequency_cm-1": 188, "symmetry": "B2 (∥ b)", "relative_intensity": 3, "raman_active": true, "kinetic_energy": "O 80%, H 18%", "motion": "shifts H₂O groups"}, {"frequency_cm-1": 188, "symmetry": "A1 (∥ c)", "relative_intensity": 0, "raman_active": true, "kinetic_energy": "O 49%, Si 26%, Al 20%"}, {"frequency_cm-1": 192, "symmetry": "B1 (∥ a)", "relative_intensity": 0, "raman_active": true, "kinetic_energy": "O 77%, H 16%", "motion": "shifts H₂O groups"}, {"frequency_cm-1": 198, "symmetry": "B2 (∥ b)", "relative_intensity": 0, "raman_active": true, "kinetic_energy": "O 62%, Si 21%"}, {"frequency_cm-1": 201, "symmetry": "A1 (∥ c)", "relative_intensity": 1, "raman_active": true, "kinetic_energy": "O 71%"}, {"frequency_cm-1": 202, "symmetry": "A2", "relative_intensity": null, "raman_active": true, "kinetic_energy": "O 77%"}, {"frequency_cm-1": 228, "symmetry": "B1 (∥ a)", "relative_intensity": 0, "raman_active": true, "kinetic_energy": "O 67%, Si 15%"}, {"frequency_cm-1": 240, "symmetry": "A2", "relative_intensity": null, "raman_active": true, "kinetic_energy": "O 69%, Si 16%"}, {"frequency_cm-1": 242, "symmetry": "A1 (∥ c)", "relative_intensity": 4, "raman_active": true, "kinetic_energy": "O 93%"}, {"frequency_cm-1": 244, "symmetry": "B1 (∥ a)", "relative_intensity": 1, "raman_active": true, "kinetic_energy": "O 59%, Si 25%"}, {"frequency_cm-1": 268, "symmetry": "A2", "relative_intensity": null, "raman_active": true, "kinetic_energy": "O 68%, Al 18%"}, {"frequency_cm-1": 272, "symmetry": "B2 (∥ b)", "relative_intensity": 0, "raman_active": true, "kinetic_energy": "O 93%"}, {"frequency_cm-1": 299, "symmetry": "B1 (∥ a)", "relative_intensity": 2, "raman_active": true, "kinetic_energy": "O 64%, Li 17%, Al 16%"}, {"frequency_cm-1": 299, "symmetry": "A2", "relative_intensity": null, "raman_active": true, "kinetic_energy": "O 40%, Li 20%, H 19%"}, {"frequency_cm-1": 301, "symmetry": "A1 (∥ c)", "relative_intensity": 0, "raman_active": true, "kinetic_energy": "O 84%"}, {"frequency_cm-1": 319, "symmetry": "A2", "relative_intensity": null, "raman_active": true, "kinetic_energy": "O 86%"}, {"frequency_cm-1": 328, "symmetry": "A1 (∥ c)", "relative_intensity": 11, "raman_active": true, "kinetic_energy": "O 56%, H 29%"}, {"frequency_cm-1": 332, "symmetry": "B1 (∥ a)", "relative_intensity": 0, "raman_active": true, "kinetic_energy": "O 41%, Al 34%, Li 20%"}, {"frequency_cm-1": 334, "symmetry": "B2 (∥ b)", "relative_intensity": 4, "raman_active": true, "kinetic_energy": "O 75%, Al 18%"}, {"frequency_cm-1": 343, "symmetry": "A2", "relative_intensity": null, "raman_active": true, "kinetic_energy": "H 32%, O 30%, Li 21%"}, {"frequency_cm-1": 354, "symmetry": "A1 (∥ c)", "relative_intensity": 3, "raman_active": true, "kinetic_energy": "O 53%, H 35%"}, {"frequency_cm-1": 362, "symmetry": "B2 (∥ b)", "relative_intensity": 13, "raman_active": true, "kinetic_energy": "O 75%"}, {"frequency_cm-1": 368, "symmetry": "B1 (∥ a)", "relative_intensity": 7, "raman_active": true, "kinetic_energy": "O 77%"}, {"frequency_cm-1": 379, "symmetry": "A2", "relative_intensity": null, "raman_active": true, "kinetic_energy": "O 37%, Al 28%, Li 17%"}, {"frequency_cm-1": 382, "symmetry": "B2 (∥ b)", "relative_intensity": 3, "raman_active": true, "kinetic_energy": "O 76%"}, {"frequency_cm-1": 390, "symmetry": "A2", "relative_intensity": null, "raman_active": true, "kinetic_energy": "O 59%, Si 28%"}, {"frequency_cm-1": 400, "symmetry": "A1 (∥ c)", "relative_intensity": 17, "raman_active": true, "kinetic_energy": "O 56%, Li 33%"}, {"frequency_cm-1": 400, "symmetry": "B1 (∥ a)", "relative_intensity": 13, "raman_active": true, "kinetic_energy": "O 53%, Li 30%"}, {"frequency_cm-1": 411, "symmetry": "B1 (∥ a)", "relative_intensity": 0, "raman_active": true, "kinetic_energy": "O 52%, Li 27%"}, {"frequency_cm-1": 414, "symmetry": "B2 (∥ b)", "relative_intensity": 0, "raman_active": true, "kinetic_energy": "Li 62%, O 17%"}, {"frequency_cm-1": 424, "symmetry": "A1 (∥ c)", "relative_intensity": 0, "raman_active": true, "kinetic_energy": "Li 67%, O 17%"}, {"frequency_cm-1": 429, "symmetry": "A2", "relative_intensity": null, "raman_active": true, "kinetic_energy": "Li 44%, O 26%, Al 20%"}, {"frequency_cm-1": 429, "symmetry": "B2 (∥ b)", "relative_intensity": 1, "raman_active": true, "kinetic_energy": "Li 46%, Al 23%, O 16%"}, {"frequency_cm-1": 433, "symmetry": "A1 (∥ c)", "relative_intensity": 14, "raman_active": true, "kinetic_energy": "O 48%, Al 26%"}, {"frequency_cm-1": 452, "symmetry": "B1 (∥ a)", "relative_intensity": 30, "raman_active": true, "kinetic_energy": "Li 44%, O 43%"}, {"frequency_cm-1": 458, "symmetry": "B2 (∥ b)", "relative_intensity": 12, "raman_active": true, "kinetic_energy": "Li 53%, O 31%"}, {"frequency_cm-1": 460, "symmetry": "A2", "relative_intensity": null, "raman_active": true, "kinetic_energy": "Li 45%, O 34%"}, {"frequency_cm-1": 462, "symmetry": "A1 (∥ c)", "relative_intensity": 6, "raman_active": true, "kinetic_energy": "Li 60%, O 30%"}, {"frequency_cm-1": 470, "symmetry": "A1 (∥ c)", "relative_intensity": 5, "raman_active": true, "kinetic_energy": "O 46%, Li 31%"}, {"frequency_cm-1": 472, "symmetry": "B2 (∥ b)", "relative_intensity": 3, "raman_active": true, "kinetic_energy": "O 45%, Li 23%"}, {"frequency_cm-1": 482, "symmetry": "B1 (∥ a)", "relative_intensity": 0, "raman_active": true, "kinetic_energy": "Li 53%, O 28%, Al 15%"}, {"frequency_cm-1": 488, "symmetry": "A1 (∥ c)", "relative_intensity": 0, "raman_active": true, "kinetic_energy": "O 47%, Al 21%, Li 16%"}, {"frequency_cm-1": 496, "symmetry": "A2", "relative_intensity": null, "raman_active": true, "kinetic_energy": "O 54%, Li 15%"}, {"frequency_cm-1": 500, "symmetry": "A2", "relative_intensity": null, "raman_active": true, "kinetic_energy": "Li 56%, O 32%"}, {"frequency_cm-1": 501, "symmetry": "B2 (∥ b)", "relative_intensity": 0, "raman_active": true, "kinetic_energy": "O 48%, Li 15%"}, {"frequency_cm-1": 502, "symmetry": "B1 (∥ a)", "relative_intensity": 2, "raman_active": true, "kinetic_energy": "O 41%, H 24%, Li 19%"}, {"frequency_cm-1": 540, "symmetry": "B2 (∥ b)", "relative_intensity": 41, "raman_active": true, "kinetic_energy": "O 31%, Li 24%, H 23%"}, {"frequency_cm-1": 553, "symmetry": "B1 (∥ a)", "relative_intensity": 0, "raman_active": true, "kinetic_energy": "Li 36%, H 26%, O 23%"}, {"frequency_cm-1": 557, "symmetry": "A2", "relative_intensity": null, "raman_active": true, "kinetic_energy": "O 51%, H 25%, Li 16%"}, {"frequency_cm-1": 559, "symmetry": "A1 (∥ c)", "relative_intensity": 26, "raman_active": true, "kinetic_energy": "O 68%, Li 18%"}, {"frequency_cm-1": 565, "symmetry": "B2 (∥ b)", "relative_intensity": 1, "raman_active": true, "kinetic_energy": "O 54%, Si 19%"}, {"frequency_cm-1": 576, "symmetry": "A1 (∥ c)", "relative_intensity": 11, "raman_active": true, "kinetic_energy": "H 70%, Li 16%", "motion": "turns H₂O groups"}, {"frequency_cm-1": 597, "symmetry": "B1 (∥ a)", "relative_intensity": 21, "raman_active": true, "kinetic_energy": "O 58%, Al 25%"}, {"frequency_cm-1": 600, "symmetry": "A2", "relative_intensity": null, "raman_active": true, "kinetic_energy": "H 54%, O 23%, Li 19%"}, {"frequency_cm-1": 627, "symmetry": "B2 (∥ b)", "relative_intensity": 21, "raman_active": true, "kinetic_energy": "H 48%, O 27%"}, {"frequency_cm-1": 634, "symmetry": "B1 (∥ a)", "relative_intensity": 0, "raman_active": true, "kinetic_energy": "H 68%, O 18%", "motion": "turns H₂O groups"}, {"frequency_cm-1": 635, "symmetry": "A2", "relative_intensity": null, "raman_active": true, "kinetic_energy": "O 44%, Al 29%, Si 20%"}, {"frequency_cm-1": 660, "symmetry": "B2 (∥ b)", "relative_intensity": 6, "raman_active": true, "kinetic_energy": "H 35%, O 27%, Al 25%"}, {"frequency_cm-1": 669, "symmetry": "B1 (∥ a)", "relative_intensity": 2, "raman_active": true, "kinetic_energy": "O 51%, Si 20%"}, {"frequency_cm-1": 678, "symmetry": "B1 (∥ a)", "relative_intensity": 5, "raman_active": true, "kinetic_energy": "Al 43%, Si 29%, O 20%"}, {"frequency_cm-1": 690, "symmetry": "A1 (∥ c)", "relative_intensity": 0, "raman_active": true, "kinetic_energy": "O 39%, Al 34%, Si 20%"}, {"frequency_cm-1": 693, "symmetry": "B2 (∥ b)", "relative_intensity": 18, "raman_active": true, "kinetic_energy": "O 42%, Al 31%, Si 24%"}, {"frequency_cm-1": 697, "symmetry": "A1 (∥ c)", "relative_intensity": 0, "raman_active": true, "kinetic_energy": "Al 37%, O 24%, Si 23%"}, {"frequency_cm-1": 709, "symmetry": "A1 (∥ c)", "relative_intensity": 29, "raman_active": true, "kinetic_energy": "O 33%, Al 27%, Si 20%"}, {"frequency_cm-1": 714, "symmetry": "B2 (∥ b)", "relative_intensity": 4, "raman_active": true, "kinetic_energy": "O 41%, Al 25%, Si 19%"}, {"frequency_cm-1": 717, "symmetry": "A2", "relative_intensity": null, "raman_active": true, "kinetic_energy": "O 44%, Al 37%"}, {"frequency_cm-1": 738, "symmetry": "B1 (∥ a)", "relative_intensity": 0, "raman_active": true, "kinetic_energy": "O 49%, Al 34%"}, {"frequency_cm-1": 750, "symmetry": "A2", "relative_intensity": null, "raman_active": true, "kinetic_energy": "H 29%, O 27%, Al 26%"}, {"frequency_cm-1": 758, "symmetry": "A1 (∥ c)", "relative_intensity": 0, "raman_active": true, "kinetic_energy": "H 56%, Al 16%, O 16%", "motion": "turns H₂O groups"}, {"frequency_cm-1": 760, "symmetry": "A2", "relative_intensity": null, "raman_active": true, "kinetic_energy": "H 49%, O 26%"}, {"frequency_cm-1": 815, "symmetry": "B1 (∥ a)", "relative_intensity": 2, "raman_active": true, "kinetic_energy": "H 94%", "motion": "turns H₂O groups"}, {"frequency_cm-1": 819, "symmetry": "B2 (∥ b)", "relative_intensity": 3, "raman_active": true, "kinetic_energy": "H 93%", "motion": "turns H₂O groups"}, {"frequency_cm-1": 922, "symmetry": "A1 (∥ c)", "relative_intensity": 3, "raman_active": true, "kinetic_energy": "O 82%, Si 17%", "motion": "stretches Si–O"}, {"frequency_cm-1": 930, "symmetry": "B2 (∥ b)", "relative_intensity": 13, "raman_active": true, "kinetic_energy": "O 67%, Si 32%", "motion": "stretches Si–O"}, {"frequency_cm-1": 931, "symmetry": "A1 (∥ c)", "relative_intensity": 100, "raman_active": true, "kinetic_energy": "O 69%, Si 29%", "motion": "stretches Si–O"}, {"frequency_cm-1": 934, "symmetry": "A2", "relative_intensity": null, "raman_active": true, "kinetic_energy": "O 65%, Si 33%", "motion": "stretches Si–O"}, {"frequency_cm-1": 935, "symmetry": "B1 (∥ a)", "relative_intensity": 0, "raman_active": true, "kinetic_energy": "O 65%, Si 33%", "motion": "stretches Si–O"}, {"frequency_cm-1": 942, "symmetry": "B2 (∥ b)", "relative_intensity": 61, "raman_active": true, "kinetic_energy": "O 71%, Si 23%", "motion": "stretches Si–O"}, {"frequency_cm-1": 956, "symmetry": "A2", "relative_intensity": null, "raman_active": true, "kinetic_energy": "O 71%, Si 24%", "motion": "stretches Si–O"}, {"frequency_cm-1": 978, "symmetry": "B1 (∥ a)", "relative_intensity": 97, "raman_active": true, "kinetic_energy": "O 71%, Si 23%", "motion": "stretches Si–O"}, {"frequency_cm-1": 979, "symmetry": "A1 (∥ c)", "relative_intensity": 0, "raman_active": true, "kinetic_energy": "O 72%, Si 25%", "motion": "stretches Si–O"}, {"frequency_cm-1": 992, "symmetry": "B1 (∥ a)", "relative_intensity": 21, "raman_active": true, "kinetic_energy": "O 73%, Si 16%", "motion": "stretches Si–O"}, {"frequency_cm-1": 995, "symmetry": "B2 (∥ b)", "relative_intensity": 24, "raman_active": true, "kinetic_energy": "O 82%", "motion": "stretches Si–O"}, {"frequency_cm-1": 1006, "symmetry": "A1 (∥ c)", "relative_intensity": 4, "raman_active": true, "kinetic_energy": "O 80%, Si 18%", "motion": "stretches Si–O"}, {"frequency_cm-1": 1020, "symmetry": "A2", "relative_intensity": null, "raman_active": true, "kinetic_energy": "O 80%", "motion": "stretches Si–O"}, {"frequency_cm-1": 1068, "symmetry": "B1 (∥ a)", "relative_intensity": 10, "raman_active": true, "kinetic_energy": "O 73%, Si 24%", "motion": "stretches Si–O"}, {"frequency_cm-1": 1074, "symmetry": "A2", "relative_intensity": null, "raman_active": true, "kinetic_energy": "O 67%, Si 29%", "motion": "stretches Si–O"}, {"frequency_cm-1": 1097, "symmetry": "B2 (∥ b)", "relative_intensity": 0, "raman_active": true, "kinetic_energy": "O 69%, Si 26%", "motion": "stretches Si–O"}, {"frequency_cm-1": 1553, "symmetry": "B1 (∥ a)", "relative_intensity": 13, "raman_active": true, "kinetic_energy": "H 93%", "motion": "bends H₂O groups"}, {"frequency_cm-1": 1559, "symmetry": "B2 (∥ b)", "relative_intensity": 1, "raman_active": true, "kinetic_energy": "H 92%", "motion": "bends H₂O groups"}, {"frequency_cm-1": 1573, "symmetry": "A1 (∥ c)", "relative_intensity": 2, "raman_active": true, "kinetic_energy": "H 94%", "motion": "bends H₂O groups"}, {"frequency_cm-1": 1576, "symmetry": "A2", "relative_intensity": null, "raman_active": true, "kinetic_energy": "H 94%", "motion": "bends H₂O groups"}, {"frequency_cm-1": 3541, "symmetry": "A1 (∥ c)", "relative_intensity": 22, "raman_active": true, "kinetic_energy": "H 96%", "motion": "stretches O–H symmetrically"}, {"frequency_cm-1": 3541, "symmetry": "A2", "relative_intensity": null, "raman_active": true, "kinetic_energy": "H 96%", "motion": "stretches O–H symmetrically"}, {"frequency_cm-1": 3607, "symmetry": "B1 (∥ a)", "relative_intensity": 7, "raman_active": true, "kinetic_energy": "H 96%", "motion": "stretches O–H symmetrically"}, {"frequency_cm-1": 3608, "symmetry": "B2 (∥ b)", "relative_intensity": 0, "raman_active": true, "kinetic_energy": "H 96%", "motion": "stretches O–H symmetrically"}, {"frequency_cm-1": 3670, "symmetry": "B2 (∥ b)", "relative_intensity": 53, "raman_active": true, "kinetic_energy": "H 92%", "motion": "stretches O–H antisymmetrically"}, {"frequency_cm-1": 3671, "symmetry": "B1 (∥ a)", "relative_intensity": 0, "raman_active": true, "kinetic_energy": "H 92%", "motion": "stretches O–H antisymmetrically"}, {"frequency_cm-1": 3677, "symmetry": "A1 (∥ c)", "relative_intensity": 63, "raman_active": true, "kinetic_energy": "H 93%", "motion": "stretches O–H antisymmetrically"}, {"frequency_cm-1": 3679, "symmetry": "A2", "relative_intensity": null, "raman_active": true, "kinetic_energy": "H 93%", "motion": "stretches O–H antisymmetrically"}]}, "ground_state": {"method": "r²SCAN", "program": "dft", "energy_above_hull_meV_per_atom": 5, "magnetic_order": "none"}, "notes_on_the_results": {"notes": ["The second strongest line, at 978 cm⁻¹, is 97% as strong as the strongest, so a small error could make them change places.", "The Born charges, as means over directions and each element's atoms, are 1.01 for Li, 2.64 for Al, 0.51 for H, 3.01 for Si and −1.54 for O. A line's dipole needn't follow from the mean Born charges, since their principal values run from 0.30 to 0.85 for H and from −2.61 to −0.66 for O."]}, "run_times": {"this_property": ["r²SCAN DFPT Γ-point phonons, permittivity and Born charges with their ground state (40 atoms, 24 k-points, further k-points of its own for the field's response): 67 s on 16 vCPUs (AMD EPYC)."]}}